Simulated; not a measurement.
{"formula": "MgMoN2", "space_group": "P6_3/mmc", "property": "core-level binding energy in X-ray photoemission", "of": {"line": "Mo 3d5/2"}, "method": {"name": "HSE06 without the valence electrons' spin–orbit coupling, with a core electron taken out of one atom in a supercell of 72 atoms, and the valence electrons relaxed (ΔSCF)", "program": "dft", "known_error": "In our tests without moments, this calculation in HSE06 put 15 measured lines of elements past Ti too low by 0.4 to 2.8 eV, so only differences between one element's crystals should be set against measurements."}, "notes": ["The hole leaves the supercell charged. The DFT code adds 0.18 eV for its periodic images, with the electrons' permittivity of 6.3 to 13.6 that it gives in r²SCAN.", "Counted from the valence band's top, an energy tells as much of that top as of the atom's charge, and a spectrum that is counted from the Fermi level would lie higher.", "The energies are the calculation's own, with no measured line to set their scale. In the supercell, the DFT code's search for a lower state of the electrons was off. Satellites, vibrations and surfaces are left out."], "structure": {"cell": {"a": 2.909, "c": 10.527}, "sites": [["Mg", "2a", 0, 0, 0], ["Mo", "2c", "1/3", "2/3", 0.25], ["N", "4f", "1/3", "2/3", 0.6275]], "relaxed_in": "r²SCAN", "starting_structure": "a measured one from the Crystallography Open Database"}, "values": {"binding_energy_from_the_valence_band_top_eV": 228.75, "counted_from": "the valence band's top"}, "ground_state": {"method": "r²SCAN", "program": "dft", "energy_above_hull_meV_per_atom": 0, "magnetic_order": "none"}, "notes_on_the_results": {"notes": ["The same calculation in plain r²SCAN gives 230.40 eV. Part of that difference is the core's own, and alike in all of the element's crystals.", "The remaining notes are on the crystal's structure and ground state.", "At its size, the gap in r²SCAN is typically 20 to 40% too narrow, by our tests, and can be under half the real one."]}, "run_times": {"this_property": ["HSE06 single point (8 atoms, 162 k-points): 10 s on 16 vCPUs (AMD EPYC).", "r²SCAN DFPT permittivity and Born charges with their ground state (8 atoms, 576 k-points, 576-point k-mesh for the field's response in a reduced basis): 43 s on 16 vCPUs (AMD EPYC).", "pydefect, image-charge correction: 2 s on 4 vCPUs (AMD EPYC).", "HSE06 ΔSCF core-level binding energy from a ground state and a spin-polarised core-hole run (72 atoms, 18 k-points): 8.1 min on 32 vCPUs (AMD EPYC).", "r²SCAN single point (8 atoms, 162 k-points): 2 s on 4 vCPUs (AMD EPYC).", "r²SCAN ΔSCF core-level binding energy from a ground state and a spin-polarised core-hole run (72 atoms, 18 k-points): 58 s on 16 vCPUs (AMD EPYC).", "Together these used 4.8 vCPU-hours."]}}